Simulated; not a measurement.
{"formula": "NaVSi2O6", "space_group": "C2/c", "property": "relaxed structure and ground state", "method": {"name": "LDA", "program": "dft", "in_general": "The crystal is relaxed with density functional theory in a plane-wave PAW code, using LDA, the local density approximation, with spin. DFT starts from a learned potential's guess (PET-MAD or PET-OMat) where that lies near the starting structure, and from the starting structure too where the guess goes far. A few collinear magnetic orders are tried wherever a moment survives, and the relaxation keeps the starting symmetry unless such an order lowers it. All this is at 0 K, for perfectly ordered crystals, without zero-point energy, spin–orbit coupling, a Hubbard U or long-range dispersion forces.", "caveats": ["The ground state's runs didn't search the filling of the open d or f shell, so a state of lower energy, perhaps with a gap, may have been missed.", "Its PAW files were made for PBE, and in tests two programs' LDA formation energies typically differed by 0.01 eV per atom, and by 0.02 in oxides."]}, "caution": "Some of these results are doubtful; see the notes after them.", "structure": {"cell": {"a": 9.614, "b": 8.599, "c": 5.193, "beta": 107.11}, "sites": [["Na", "4e", 0, 0.1981, 0.25], ["V", "4e", 0, 0.5872, 0.25], ["Si", "8f", 0.2066, 0.0942, 0.7644], ["O", "8f", 0.1162, 0.416, 0.1401], ["O", "8f", 0.1377, 0.2628, 0.692], ["O", "8f", 0.1449, 0.0108, 0.9908]], "relaxed_in": "LDA", "starting_structure": "a measured one from the Crystallography Open Database", "before_relaxation": {"space_group": "C2/c", "cell": {"a": 9.634, "b": 8.741, "c": 5.296, "beta": 106.9}, "sites": [["Na", "4e", 0, 0.1986, 0.25], ["V", "4e", 0, 0.5949, 0.25], ["Si", "8f", 0.2082, 0.0906, 0.7608], ["O", "8f", 0.1153, 0.4205, 0.144], ["O", "8f", 0.139, 0.2569, 0.6946], ["O", "8f", 0.1476, 0.0092, 0.9868]]}}, "values": {"volume_Å3_per_atom": 10.26, "density_g_per_cm3": 3.66, "formation_energy_eV_per_atom": -2.841, "band_gap_eV": 0.0, "magnetic_order": "ferromagnetic", "net_spin_moment_μB_per_formula_unit": 2.0, "largest_atomic_spin_moment_μB": 1.43}, "measured": ["Measured at 296 K: a = 9.634 Å, b = 8.741 Å, c = 5.296 Å and β = 106.90° (Ohashi et al., Acta Crystallographica C, 1994; COD 2010143). The relaxed volume is 3.9% smaller. In the measured cell, the relaxed fractional coordinates put every atom within 0.07 Å of its measured place."], "notes_on_the_results": {"notes": ["Relaxed NaVSi₂O₆: space group C2/c, 20 atoms in the primitive cell, 10.26 Å³ per atom, 3.66 g/cm³", "Neighbours: Na has 8 O (6 at 2.34 to 2.39 and 2 at 2.73 Å). V has 6 O (2 at 1.93, 2 at 2.00 and 2 at 2.03 Å) [VO₆ octahedron, angles 84 to 96°]. Si has 4 O (1 at 1.59, 2 at 1.63 and 1 at 1.64 Å) [SiO₄ tetrahedron, angles 105 to 116°]. O1 has 1 Si at 1.63 Å, 2 V at 2.00 and 2.03 Å and 1 Na at 2.34 Å. O2 has 1 Si at 1.59 Å, 1 V at 1.93 Å (Si–O–V 146°) and 1 Na at 2.35 Å. O3 has 2 Si at 1.63 and 1.64 Å (139° apart) and 2 Na at 2.39 and 2.73 Å. The shortest Na–Si distance is 2.96 Å, V–V 3.00 Å, Si–Si 3.06 Å, V–Si 3.18 Å and Na–V 3.19 Å.", "Formation energy: −2.841 eV per atom, from bcc Na (space group Im-3m), bcc V (space group Im-3m), Si (space group Fd-3m) and O₂ molecules.", "Magnetism: undecided, since the lowest states are too close to rank with confidence. One has opposed spins and no net moment, and the results here are for another, which is ferromagnetic, with a net moment of 2.00 μB per formula unit (μ₀M = 0.227 T). The moments within atomic spheres, whose radii are about 0.4 of each atom's shortest bond and so grow with it, are V 1.43 μB.", "This is the lowest state found from 12 collinear starts. On the structure relaxed from parallel spins, rougher runs with fewer k-points give the states these energies in meV per V, by the share of V–V pairs that are opposed: parallel, 0; none at 3.00 Å and half at 5.51 Å, +3.5; none at 3.00 Å and all at 5.51 Å, +5.8; 1/4 at 3.00 Å and half at 5.51 Å, +16.4; all at 3.00 Å and none at 5.51 Å, +87. With each relaxed and with the full k-points, the best other state (half at 3.00 Å and half at 5.51 Å) lies 2.7 meV per V higher. The list leaves out further states, from +23 up.", "Band gap (LDA): none, so it is a metal. The density of states at the Fermi level, averaged over about 0.1 eV, is 0.46 per eV per atom. Its spin polarisation is 100%, in favour of the majority spin. It is a half-metal: the minority spin has a gap of 4.04 eV, with the Fermi level 3.26 eV above the gap's lower edge."]}, "run_times": {"this_calculation": ["LDA single point, 6 runs (20 atoms): from 6 s (108 k-points, light settings) to 17 s (108 k-points, spin-polarised, light settings) on 4 vCPUs (AMD EPYC), summing to 57 s.", "LDA single point, 15 runs (spin-polarised): from 5 s (20 atoms, 128 k-points, light settings) to 61 s (40 atoms, 240 k-points) on 16 vCPUs, summing to 5.0 min.", "LDA relaxation, 4 runs (spin-polarised, 7 steps): from 30 s (20 atoms, 175 k-points) to 48 s (40 atoms, 120 k-points) on 16 vCPUs, summing to 2.7 min.", "LDA single point with band energies, 3 runs (20 atoms, 480 k-points, spin-polarised): from 15 s (bands at 15 k-points) to 47 s (bands at 329 k-points) on 16 vCPUs (AMD EPYC), summing to 78 s.", "Together these used 2.5 vCPU-hours."]}}